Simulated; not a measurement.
{"formula": "Zr10MnSb5", "space_group": "I422", "property": "altermagnetism and spin splitting", "method": {"name": "r²SCAN", "program": "dft", "known_error": "Its classing of a given order agreed with a second analysis for all 137 antiferromagnets in our tests, so it is as sure as the calculated order and structure."}, "notes": ["The values leave out spin–orbit coupling.", "The remaining notes are on the crystal's structure and ground state.", "r²SCAN can give a metal moments that are too large, or that the real one lacks, and can choose the wrong order."], "values": {"is_altermagnet": false, "largest_spin_moment_within_a_sphere_μB": 3.62}, "structure": {"cell": {"a": 11.192, "c": 5.578}, "sites": [["Zr", "4c", 0, 0.5, 0], ["Zr", "16k", 0.0773, 0.2176, 0.7571], ["Mn", "2a", 0, 0, 0], ["Sb", "2b", 0, 0, 0.5], ["Sb", "8j", 0.3369, 0.8369, 0.25]], "relaxed_in": "r²SCAN", "starting_structure": "a calculated one, made by putting other elements into a structure from the Materials Project or the Crystallography Open Database and relaxing it with the learned potential PET-OMat"}, "ground_state": {"method": "r²SCAN", "program": "dft", "energy_above_hull_meV_per_atom": 0, "magnetic_order": "antiferromagnetic"}, "notes_on_the_results": {"notes": ["In the calculated order, spins are parallel out to 5.58 Å, and opposed in all of the Mn–Mn pairs at 8.39 Å and in none at 11.16 Å. The real crystal's pattern can be another.", "It isn't an altermagnet, since a translation takes one spin's atoms to the other's, which makes the two spins' bands the same at every k-point. None of the orders that were searched is one."]}}